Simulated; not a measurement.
{"formula": "BeGeN2", "space_group": "Pna2_1", "property": "effective masses", "method": {"name": "r²SCAN without spin–orbit coupling or phonons, as the bare bands' conductivity masses, averaged over each edge's carriers at 300 K", "program": "The DFT code and BoltzTraP2 26.3.1", "known_error": "In our tests against HSE06 with spin–orbit coupling, r²SCAN's mean masses were 8% off for the electrons of 12 semiconductors and 13% off for the holes of nine, which were mostly too light."}, "notes": ["A carrier's mass is the harmonic mean over directions.", "The distance to the next band is the least at one k-point, among the states within 0.1 eV of the edge.", "The remaining notes are on the crystal's structure and ground state.", "The gap in r²SCAN is typically 20 to 30% too narrow, by our tests."], "structure": {"cell": {"a": 5.144, "b": 5.906, "c": 4.837}, "sites": [["Be", "4a", 0.0803, 0.1251, 0], ["Ge", "4a", 0.09, 0.6245, -0.0002], ["N", "4a", 0.0739, 0.1171, 0.366], ["N", "4a", 0.0892, 0.6326, 0.3856]], "relaxed_in": "r²SCAN", "starting_structure": "a calculated one from the Materials Project"}, "values": {"electron_mass_mₑ": 0.37, "electron_masses_by_direction_mₑ": {"along c": 0.33, "along b": 0.38, "along a": 0.42}, "electron_density_of_states_mass_mₑ": 0.36, "effective_density_of_conduction_states_at_300_K_per_cm3": 5.5e+18, "conduction_bottom_at": "Γ", "distance_to_the_next_conduction_band_eV": 1.36, "hole_mass_mₑ": 1.3, "hole_masses_by_direction_mₑ": {"along b": 0.8, "along a": 1.8, "along c": 1.9}, "hole_density_of_states_mass_mₑ": 1.5, "effective_density_of_valence_states_at_300_K_per_cm3": 4.8e+19, "valence_top_at": "Γ", "distance_to_the_next_valence_band_eV": 0.0}, "ground_state": {"method": "r²SCAN", "program": "dft", "energy_above_hull_meV_per_atom": 0, "magnetic_order": "none"}, "run_times": {"this_property": ["r²SCAN single point with band energies, 2 runs (16 atoms, 72 k-points): 16 s (bands at 75 k-points) and 17 s (bands at 76 k-points) on 4 vCPUs (AMD EPYC).", "r²SCAN single point with band energies, 4 runs (16 atoms, 72 k-points): from 10 s (bands at 186 k-points) to 18 s (bands at 320 k-points) on 16 vCPUs, summing to 56 s.", "BoltzTraP2, band interpolation and Boltzmann transport (16 atoms, 4 bands, 463 irreducible k-points): 28 s on 4 vCPUs (AMD EPYC).", "Together these used 19 vCPU-minutes."]}}